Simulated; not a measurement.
{"formula": "PrPt", "space_group": "Cmcm", "property": "surface energy and work function", "of": {"face": "(0 0 1)", "termination": "PrPt, with PrPt at 2.28 Å beneath it as cut"}, "method": {"name": "r²SCAN on a slab", "program": "our DFT code", "known_error": "In our r²SCAN tests, work functions were 0.2 eV too low on average and up to 0.7 (37 faces of 16 crystals), and five elements' mean surface energies within 21% of measurement; compounds' are untested."}, "notes": ["The surface stress is rough: in our test on one face of a metal, it went from 0.8 to 1.9 N/m with the mesh and the thickness.", "The slab is bare and stoichiometric. A learned potential (PET-OMat) chose its cut and starting positions, from which r²SCAN relaxed it. A reconstruction may have been missed, and no other thickness was tried.", "The values leave out spin–orbit coupling.", "The remaining notes are on the crystal's structure and ground state.", "Pr is calculated as trivalent, with its 4f electrons held in the core, so their moment and levels are left out. Its PAW file is pslibrary's, regenerated with an added f projector that was set by agreement with VASP.", "The ground state's values with spin–orbit coupling are our DFT code's without it, plus the changes that VASP finds in r²SCAN, since our DFT code can't add it with our PAW files that hold 4f electrons in the core."], "caution": "The crystal's structure or ground state is in some doubt; see the notes after the results.", "structure": {"cell": {"a": 3.955, "b": 10.936, "c": 4.563}, "sites": [["Pr", "4c", 0, 0.137, 0.25], ["Pt", "4c", 0, 0.4126, 0.25]], "relaxed_in": "r²SCAN", "starting_structure": "a calculated one from the Materials Project", "slab": {"atoms": 12, "thickness_A": 13.7, "surface_cell": {"a": 3.96, "b": 5.81, "gamma": 109.9}}}, "values": {"surface_energy_J_per_m2": 1.2, "work_function_eV": 3.22, "tensile_surface_stress_averaged_over_directions_N_per_m": 1.2, "outer_atoms_move_out_from_slab_middle_A": {"Pr": -0.07, "Pt": -0.15}}, "ground_state": {"method": "r²SCAN", "program": "our DFT code", "energy_above_hull_meV_per_atom": 5, "magnetic_order_without_4f_moments": "none"}, "notes_on_the_results": {"notes": ["The cut breaks 18.5 Pr–Pt (3.07 Å), 13.9 Pr–Pr (3.77 to 3.90 Å) and 4.6 Pt–Pt (2.98 Å) bonds per nm², for the two new faces together.", "The remaining notes are on the crystal's structure and ground state.", "The crystal lies 5 meV per atom above another structure of this formula, one from the Materials Project in space group Pnma."]}, "run_times": {"this_property": ["The learned potential PET-OMat, first guess at the structure, which DFT may not use (4 atoms): 12 s on 4 vCPUs (AMD EPYC).", "The learned potential PET-OMat, screening and relaxations of candidate slabs, 3 runs (at most 112 atoms): from 25 s (1 face) to 93 s (13 faces) on 16 vCPUs (AMD EPYC), summing to 2.5 min.", "Our DFT code, r²SCAN relaxation in a fixed cell, 4 runs (cell with vacuum, 4 steps): from 22 s (12 atoms, 100 k-points) to 27 s (16 atoms, 56 k-points) on 16 vCPUs (AMD EPYC), summing to 98 s.", "Our DFT code, r²SCAN single point, 4 runs (cell with vacuum): from 17 s (12 atoms, 196 k-points) to 30 s (16 atoms, 120 k-points) on 16 vCPUs (AMD EPYC), summing to 93 s.", "Our DFT code, r²SCAN single point, 3 runs (4 atoms): from 28 s (2,940 k-points) to 40 s (2,160 k-points) on 4 vCPUs (AMD EPYC), summing to 1.8 min.", "Together these used 98 vCPU-minutes.", "These runs were for 4 cuts of its faces together."]}}